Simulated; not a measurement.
{"formula": "CaPtNpO6", "space_group": "P-31c", "property": "relaxed structure and formation energy", "method": {"name": "r²SCAN", "program": "dft", "known_error": "On compounds of Pa to Cm in our tests, with or without rVV10, it missed over 50 measured formation enthalpies by 0.07 to 0.08 eV per atom and 147 volumes by 2.2% on average."}, "notes": ["A learned potential took the relaxation's first steps, and DFT finished it. No distortion of lower symmetry was looked for, except any that an order of spins or orbitals brings, so the crystal may be unstable against one.", "The values with spin–orbit coupling rest on a further run, with no atom moved and the spins started along c. All the others leave it out. With Pa to Cm we haven't tested the coupling's effect on the formation energy against measurement, and it can differ much between functionals and between programs.", "The hull is built from a list of measured and predicted phases of these elements, in the same method. Most of those were relaxed by a learned potential and then loosely by DFT, which in a few left the potential's cell as it was.", "In our tests the cohesive energies of 22 transition metals missed by 0.4 eV per atom on average, and a compound carries its elements' errors in proportion.", "In our tests the cohesive energies of Th to Cm missed by up to 1 eV per atom.", "The formation energy is relative to fcc Ca, fcc Pt, α-Np and O₂ molecules.", "Our list of phases has no other structure of this formula, so none was compared.", "A partly filled 5f shell has several states in r²SCAN, and a calculation can end in one that is up to 0.1 eV per atom above the lowest, with another gap and another ranking of the magnetic orders.", "The moments on neptunium are the spins alone, without the orbital moment, which opposes the spin and is usually as large or larger. The real moments on neptunium, and their order, may be quite different, or they may vanish.", "Neptunium has no stable isotope, so this crystal is radioactive.", "With spin–orbit coupling a gap in r²SCAN is usually too narrow, so it needn't be nearer the real one than the gap without.", "r²SCAN can choose the wrong magnetic order, or give one to a crystal that really has none."], "caution": "Some of these results are doubtful; see the notes after them.", "values": {"formation_energy_eV_per_atom": -2.344, "energy_above_hull_meV_per_atom": 33, "cohesive_energy_eV_per_atom": 5.58, "band_gap_eV": 1.78, "gap_is_direct": false, "least_direct_gap_eV": 1.88, "density_g_per_cm3": 7.59, "volume_Å3_per_atom": 13.81, "magnetic_order": "ferromagnetic", "kind_of_order_is_decided_in_this_method": false, "net_moment_μB_per_formula_unit": 1.0, "formation_energy_with_spin_orbit_eV_per_atom": -2.384, "band_gap_with_spin_orbit_eV": 1.67, "dimensions_of_bonding": 3, "is_polar": false, "nearest_neighbours_Å": {"Pt–O": 2.02, "Np–O": 2.08, "Ca–O": 2.36}, "neighbours": {"Ca": "6 O at 2.36 Å [CaO₆ octahedron, angles 86 to 94°]", "Pt": "6 O at 2.02 Å [PtO₆ octahedron, angles 85 to 92°]", "Np": "6 O at 2.08 Å [NpO₆ octahedron, angles 82 to 94°]", "O": "1 Pt at 2.02 Å, 1 Np at 2.08 Å and 1 Ca at 2.36 Å"}, "shortest_distances_of_other_pairs_Å": {"Pt–Np": 3.05, "Ca–Pt": 3.99, "Ca–Np": 3.99}, "lowest_mixture_of_other_formulas": [{"formula": "CaNpO4", "space_group": "P2_1/c", "share_of_atoms": 0.667, "formation_energy_eV_per_atom": -3.252, "structure_is_from": "Alexandria"}, {"formula": "PtO2", "space_group": "Pnnm", "share_of_atoms": 0.333, "formation_energy_eV_per_atom": -0.625, "structure_is_from": "the Materials Project"}], "energy_above_that_mixture_meV_per_atom": 33}, "structure": {"cell": {"a": 5.283, "c": 10.284}, "sites": [["Ca", "2b", 0, 0, 0], ["Pt", "2c", "1/3", "2/3", 0.25], ["Np", "2d", "2/3", "1/3", 0.25], ["O", "12i", 0.0089, 0.3569, 0.1408]], "relaxed_in": "r²SCAN", "before_relaxation": {"source": "a calculated one from the Alexandria database", "space_group": "P-31c", "cell": {"a": 5.327, "c": 10.44}, "sites": [["Ca", "2b", 0, 0, 0], ["Pt", "2c", "1/3", "2/3", 0.25], ["Np", "2d", "2/3", "1/3", 0.25], ["O", "12i", 0.0068, 0.3561, 0.1409]]}}, "notes_on_the_results": {"notes": ["The lowest orders that were compared lie within 1 meV per magnetic atom of each other, so in this method the crystal would order only below about 10 K, if at all, unless other pairs of spins couple more strongly.", "Through its 6 O, Ca shares corners with 6 Pt and 6 Np. Through its 6 O, Pt shares edges with 3 Np, and corners with 6 Ca. Through its 6 O, Np shares edges with 3 Pt, and corners with 6 Ca.", "The magnetic order is undecided, since the lowest states are too close to rank with confidence.", "The band gap runs from the top of the valence bands at Γ in the minority spin to the bottom of the conduction bands at M in the other. The least direct gap within one spin lies at Γ. r²SCAN puts the filled 5f levels of neptunium too high and the empty ones too low, so the real gap may be much wider than r²SCAN's, as it was by 1.5 to 2 eV in our tests of three dioxides."]}, "run_times": {"relaxation_and_ground_state": ["The learned potential PET-OMat, first guess at the structure, which DFT may not use (18 atoms): 11 s on 4 vCPUs (Intel Xeon).", "r²SCAN single point, 6 runs (18 atoms): from 12 s (48 k-points, light settings) to 66 s (48 k-points, spin-polarised) on 4 vCPUs (Intel Xeon), summing to 4.1 min.", "r²SCAN single point, 12 runs (spin-polarised): from 19 s (36 atoms, 50 k-points, light settings) to 2.0 min (36 atoms, 48 k-points, light settings) on 16 vCPUs, summing to 11 min.", "r²SCAN relaxation (18 atoms, 48 k-points, spin-polarised, 4 steps): 47 s on 16 vCPUs (Intel Xeon).", "r²SCAN single point with band energies, 2 runs (18 atoms, 196 k-points, spin-polarised): 22 s (bands at 9 k-points) and 37 s (bands at 36 k-points) on 16 vCPUs (Intel Xeon).", "r²SCAN single point with band energies (18 atoms, 32 k-points, bands at 9 k-points, spin-polarised): 46 s on 4 vCPUs (Intel Xeon).", "r²SCAN+SOC single point with band energies, 2 runs (18 atoms, 32 k-points): 75 s (bands at 9 k-points) and 3.1 min (with a search for the band edges over many further k-points) on 16 vCPUs (Intel Xeon).", "Together these used 4.8 vCPU-hours."]}}